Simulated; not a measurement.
{"formula": "Ba4Zr3TiO12", "space_group": "I4mm", "property": "Seebeck coefficient against doping and temperature", "of": {"carriers": "electrons"}, "method": {"name": "Boltzmann equation at a constant relaxation time, on r²SCAN's bands with spin–orbit coupling", "program": "The DFT code and BoltzTraP2 26.3.1"}, "notes": ["BoltzTraP2 interpolated the bands from 95 k-points that symmetry leaves distinct, and misses further points near the edges by about 1 meV.", "Each mass is that of one parabolic band with as many electrons and the same conductivity or Seebeck coefficient.", "The values without an axis are for grains of all orientations side by side.", "While one sign of carrier conducts, the coefficient depends on how the relaxation time changes with energy, and not on its length. The second set of values has scattering in proportion to the density of states, which in doped crystals missed measurements by more, nearly always falling short, and sometimes had the wrong sign.", "Doping only moves the Fermi level in the static crystal's bands, which is crude at 10²¹ per cm³. Phonon drag and polarons are left out, and whether the crystal can be so doped or so heated isn't calculated.", "The remaining notes are on the crystal's structure and ground state.", "In a wide-gap oxide of Ti, V, Nb, Ta, Mo or W, the gap in r²SCAN is typically 0 to 15% below the measured edge of absorption, by our tests."], "caution": "Some of these results are doubtful; see the notes after them.", "structure": {"cell": {"a": 8.302, "c": 8.323}, "sites": [["Ba", "8c", 0.2495, 0.2495, 0], ["Zr", "2a", 0, 0, 0.2465], ["Zr", "4b", 0, 0.5, 0.2521], ["Ti", "2a", 0, 0, 0.7446], ["O", "2a", 0, 0, -0.0012], ["O", "2a", 0, 0, 0.5141], ["O", "4b", 0, 0.5, 0.0032], ["O", "8d", 0.2421, 0, 0.7533], ["O", "8d", 0.25, 0, 0.2558]], "relaxed_in": "r²SCAN", "starting_structure": "an ordered model of a disordered alloy, made by putting other elements into a structure from the Materials Project or the Crystallography Open Database and relaxing it with the learned potential PET-OMat"}, "values": {"net_doping_per_cm3": [1e+18, 1e+19, 1e+20, 1e+21], "seebeck_coefficient_microvolt_per_K": {"300 K": [-557, -363, -194, -74], "600 K": [-684, -486, -295, -128], "900 K": [-741, -543, -346, -162]}, "seebeck_coefficient_with_scattering_by_density_of_states_microvolt_per_K": {"300 K": [-447, -255, -104, -31], "600 K": [-581, -384, -201, -67], "900 K": [-654, -456, -263, -99]}, "seebeck_coefficient_by_axis_microvolt_per_K": {"a": {"300 K": [-544, -350, -183, -72], "600 K": [-675, -477, -287, -125], "900 K": [-735, -537, -341, -158]}, "c": {"300 K": [-620, -423, -233, -79], "600 K": [-713, -515, -318, -136], "900 K": [-757, -559, -361, -169]}}, "conductivity_over_relaxation_time_1e18_per_ohm_m_s": {"300 K": [0.033, 0.32, 3.1, 29], "600 K": [0.029, 0.29, 2.9, 26], "900 K": [0.026, 0.26, 2.6, 23]}, "conductivity_over_relaxation_time_by_axis_1e18_per_ohm_m_s": {"a": {"300 K": [0.04, 0.4, 3.7, 31], "600 K": [0.033, 0.33, 3.2, 28], "900 K": [0.028, 0.28, 2.8, 25]}, "c": {"300 K": [0.017, 0.17, 2.0, 25], "600 K": [0.022, 0.22, 2.3, 23], "900 K": [0.021, 0.21, 2.1, 21]}}, "fermi_level_above_the_conduction_band_bottom_eV": {"300 K": [-0.09, -0.03, 0.04, 0.18], "600 K": [-0.26, -0.14, -0.01, 0.16], "900 K": [-0.46, -0.28, -0.09, 0.12]}, "conductivity_mass_in_electron_masses": {"300 K": [0.87, 0.87, 0.91, 0.98], "600 K": [0.96, 0.96, 0.97, 1.1], "900 K": [1.1, 1.1, 1.1, 1.2]}, "seebeck_mass_in_electron_masses": {"300 K": [1.6, 1.7, 2.0, 2.5], "600 K": [2.2, 2.2, 2.3, 2.4], "900 K": [2.3, 2.3, 2.3, 2.3]}, "highest_power_factor_over_relaxation_time_1e10_W_per_m_K2_s": {"300 K": 16, "600 K": 44, "900 K": 61}, "doping_at_that_power_factor_per_cm3": {"300 K": 6e+20, "600 K": 8e+20, "900 K": 9e+20}, "seebeck_coefficient_at_that_power_factor_microvolt_per_K": {"300 K": -99, "600 K": -143, "900 K": -167}, "with_a_coefficient_of_at_least_100_microvolt_per_K": {"highest_power_factor_over_relaxation_time_1e10_W_per_m_K2_s": {"300 K": 16}, "doping_at_that_power_factor_per_cm3": {"300 K": 5e+20}, "seebeck_coefficient_at_that_power_factor_microvolt_per_K": {"300 K": -101}}, "gap_of_these_bands_eV": 3.09}, "ground_state": {"method": "r²SCAN", "program": "dft", "energy_above_hull_meV_per_atom": 10, "magnetic_order": "none"}, "notes_on_the_results": {"notes": ["The bands have a gap of 3.09 eV, against a gap of 3.10 eV without spin–orbit coupling.", "Within 0.3 eV of their bottom, the conduction bands have minima at Γ (one valley), at Γ (one valley, 0.04 eV higher), at Γ (one valley, 0.08 eV higher) and at the zone-boundary point k = (0, 0, 1) (one valley, shared by 2 bands, 0.26 eV higher). Here k is in the reciprocal axes of the conventional cell. Valleys with a barrier of under 15 meV between them count as one.", "The highest power factor is sought among the dopings of 10¹⁷ to 10²¹ per cm³ that give the coefficient the carriers' own sign, and leave the Fermi level within 0.5 eV of the gap. At 300 K its coefficient is under 100 μV/K in size, so the carriers' own conduction of heat would leave a poor thermoelectric."], "on_the_method": {"known_error": "In our only tests with gaps over 1 eV in r²SCAN, on three oxides and TiCoSb, whose gaps reach 2.2 eV, it fell short of all 14 measured coefficients, typically by a third."}}, "run_times": {"this_property": ["r²SCAN+SOC single point with band energies, 3 runs (20 atoms, 32 k-points): from 25 s (bands at 16 k-points) to 78 s (bands at 84 k-points) on 16 vCPUs (AMD EPYC), summing to 2.3 min.", "BoltzTraP2, band interpolation and Boltzmann transport (20 atoms, 36 bands, 95 irreducible k-points): 13 s on 4 vCPUs (AMD EPYC).", "BoltzTraP2, band interpolation and search for valleys (20 atoms, 36 bands, 95 irreducible k-points): 3 s on 4 vCPUs (AMD EPYC).", "Together these used 38 vCPU-minutes."]}}